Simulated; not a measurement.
{"material": "amorphous Si₆₃Al₃₇ oxynitride with 19% N", "nominal_atomic_percent": {"Al": 13.92, "N": 11.85, "O": 50.52, "Si": 23.71}, "how_its_cells_were_made": "The learned potential PET-MAD-S 1.6 cooled 6 melts of about 101 atoms (starting temperature 3600 to 4100 K) at 80 to 91 K/ps, with its pressure corrected to DFT's, to 45% of their starting temperature, and then to 300 K in a few ps. VASP, in r²SCAN+rVV10 without spin, then relaxed each glass's atoms and volume at 0 K. Springs kept the hot anions from pairing. So fast a quench leaves more disorder than a real glass has, and the composition may really crystallise or unmix.", "cell": "Number 4 of 6. One cell's values scatter about the glass's.", "atoms_in_the_cell": {"Al": 14, "N": 12, "O": 51, "Si": 24}, "structure": {"method": "A learned potential's quench, last relaxed in r²SCAN+rVV10 by our DFT code.", "cubic_cell_side_angstrom": 10.861, "positions_angstrom": {"Al": [[5.8, 0.86, 8.06], [8.1, 9.34, 2.17], [8.31, 1.67, 3.61], [10.35, 10.81, 2.33], [8.9, 0.93, 9.22], [6.14, 4.0, 8.76], [6.87, 6.26, 2.28], [3.95, 1.88, 10.28], [0.82, 9.2, 4.77], [2.87, 3.38, 2.79], [7.69, 10.79, 6.26], [6.96, 7.41, 4.53], [9.29, 5.12, 6.01], [9.42, 6.44, 3.52]], "N": [[10.07, 2.26, 9.66], [1.09, 9.09, 8.64], [8.38, 6.64, 5.43], [2.08, 2.12, 10.58], [5.94, 2.75, 7.36], [1.3, 1.31, 7.9], [5.73, 10.78, 6.35], [7.79, 7.71, 2.89], [1.2, 3.74, 8.4], [4.94, 0.82, 0.68], [7.29, 1.45, 5.13], [7.86, 1.06, 7.69]], "O": [[5.41, 5.57, 8.53], [1.27, 6.38, 9.14], [3.56, 7.58, 8.98], [1.92, 7.24, 6.86], [5.77, 6.17, 3.67], [4.55, 2.07, 5.08], [10.24, 4.95, 4.45], [2.89, 1.47, 2.32], [10.1, 10.52, 8.61], [8.15, 5.13, 2.82], [3.2, 3.3, 6.81], [0.12, 1.37, 1.62], [8.44, 3.65, 6.34], [5.41, 4.49, 5.62], [6.84, 9.79, 1.09], [4.38, 5.95, 0.06], [10.44, 5.48, 7.2], [1.19, 3.51, 3.04], [3.78, 8.93, 6.59], [5.31, 0.35, 3.43], [3.56, 4.53, 3.84], [0.62, 10.23, 6.15], [6.37, 4.81, 1.23], [2.29, 8.35, 4.49], [1.41, 8.11, 1.41], [8.85, 3.71, 0.74], [7.78, 3.81, 9.24], [8.45, 9.39, 5.7], [1.76, 10.53, 0.77], [3.55, 9.74, 2.35], [0.86, 3.05, 5.64], [3.85, 3.71, 1.42], [6.04, 7.67, 9.99], [5.81, 8.55, 4.99], [6.31, 8.5, 7.56], [9.83, 2.37, 3.96], [8.35, 8.97, 9.3], [7.27, 2.57, 2.55], [10.38, 8.0, 4.72], [9.8, 8.03, 7.49], [4.3, 1.2, 8.78], [8.71, 0.03, 3.0], [10.11, 4.98, 9.77], [3.99, 6.57, 5.47], [0.91, 10.06, 3.17], [7.69, 0.99, 10.53], [10.32, 7.91, 10.33], [5.09, 3.43, 10.14], [9.82, 9.29, 1.52], [6.09, 10.27, 9.42], [10.22, 6.69, 1.97]], "Si": [[4.62, 5.43, 4.57], [9.28, 8.02, 5.97], [4.69, 3.19, 6.26], [10.67, 7.89, 1.04], [0.12, 3.46, 4.23], [1.65, 2.82, 7.04], [4.26, 0.36, 2.16], [1.61, 1.26, 1.07], [9.19, 3.68, 10.02], [0.78, 10.54, 7.74], [0.89, 2.32, 9.31], [2.98, 7.75, 5.79], [4.8, 6.69, 9.51], [5.36, 9.13, 6.39], [7.75, 3.89, 1.84], [1.99, 7.65, 8.45], [2.0, 9.48, 1.98], [0.33, 5.19, 8.57], [6.41, 0.11, 0.11], [4.85, 4.48, 0.51], [7.52, 2.43, 6.66], [10.09, 8.79, 8.94], [6.79, 8.79, 9.1], [5.64, 0.91, 4.91]]}}, "density": {"method": "The volume that VASP's r²SCAN+rVV10 gave after the learned potential's quench.", "known_error": "It was 4% from the measured density (root mean square) in 45 oxide glasses and dense films.", "g_per_cm3": 2.64}, "thermal_conductivity": {"method": "Calculated by the harmonic theory of Allen and Feldman, in r²SCAN+rVV10 without spin, by our plane-wave PAW DFT code. That relaxed the cell's atoms again at its volume, to 0.003 eV/Å, and found its force constants by perturbation theory, at 500 eV and Γ. They were interpolated to 4×4×4 wavevectors, with the long-ranged forces of the Born charges. A mode's diffusivity sums its couplings to the others by the heat flux, and we gave that sum's delta function a Gaussian's standard deviation of 1.5 meV, which is four spacings of the lower half of the modes. The modes have Bose–Einstein statistics, and the structure is frozen at every temperature. Anharmonicity, the long free paths of sound waves, any electrons' heat and a film's interfaces are left out.", "known_error": "It usually reads low, and it failed its check on films. For about 55 bulk oxide glasses at room temperature, it gave a median 0.8 of the measured value, and 0.65 to 1.1 for eight in ten. About a quarter of those were measured as diffusivities, which we multiplied by our own heat capacities. For 19 oxide and nitride films the median was 0.8 too, but that range was 0.5 to 1.6, and it predicted the changes between one laboratory's films no better than assuming none. In–Zn and In–Ga–Zn oxides read 0.45 to 0.75, and no oxide of Hf or Zr could be checked. Other temperatures are nearly unchecked, and the cold values can be much lower still, as Si₃N₄'s was at 100 K.", "at_300_k_w_per_m_k": 1.06, "along_x_y_and_z_at_300_k_w_per_m_k": [1.17, 1.09, 0.92], "by_temperature_w_per_m_k": {"100 K": 0.462, "150 K": 0.687, "200 K": 0.851, "250 K": 0.971, "300 K": 1.06, "400 K": 1.18, "500 K": 1.26, "600 K": 1.3}}, "dielectric_response": {"method": "Perturbation theory in r²SCAN+rVV10 by our DFT code, on a shifted 2×2×2 mesh, with the ions' part from the harmonic modes at Γ. One soft mode can dominate that part in a cell.", "known_error": "These weren't themselves checked against measurements. In 356 oxide cells both constants were a median 2% above those of a method in VASP, whose static constant erred by about 25% against measured oxides. That one was 1.6 to 1.8 times too high for five of nine films with much La or Zr, and only 0.4 to 0.6 of the four highest measured constants, those of Nb₂O₅, SrTa₂O₆, LaLuO₃ and a bismuth borate.", "electronic_dielectric_constant": 2.66, "static_dielectric_constant": 5.81, "mean_born_charges_e": {"Al": 2.66, "N": -2.06, "O": -1.75, "Si": 3.2}}, "run_times": ["r²SCAN+rVV10 relaxation, perturbation theory with a field and Allen–Feldman sums in our DFT code (101 atoms): 339 s on 16 vCPUs (AMD EPYC)."]}